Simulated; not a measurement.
{"formula": "VCoNi14", "space_group": "Amm2", "property": "electric field gradients and quadrupole couplings", "method": {"name": "r²SCAN", "program": "our DFT code", "known_error": "In our tests on 74 crystals, none a known magnet or with a U, 83 quadrupole couplings lay typically 10% from the measured ones, but small ones can be far off, and in four salts with nearly degenerate d orbitals Fe's Mössbauer splittings were mostly 1.6 to 3 times too large."}, "notes": ["The gradients are for atoms at rest. Vzz is the tensor's principal value of largest size. A coupling is the size of eQVzz/h, for the isotope's tabulated quadrupole moment Q (Stone, IAEA, INDC(NDS)-0833, 2021). A site's number counts its element's sites in the structure's order.", "The gradients are those of the magnetic state, whose order, uneven filling of the orbitals or slight distortion can give a site a gradient or an asymmetry that the structure's symmetry forbids. Where it makes a site's atoms differ, the largest is given. An NQR line leaves out the hyperfine field of that order, which would split it.", "The remaining notes are on the crystal's structure and ground state.", "r²SCAN puts the magnetic metals Cr, Fe and Co too low in energy beside many of their compounds, so one that has been made can seem unstable, most of all where that element is among its competing phases.", "r²SCAN can give a metal moments that are too large, or that the real one lacks, and can choose the wrong order."], "caution": "Some of these results are doubtful; see the notes after them.", "values": {"sites": {"V": {"Vzz_1e21_V_per_m2": -1.13, "asymmetry": 0.37, "Vzz_axis": "along a", "isotope": "51V", "quadrupole_coupling_size_MHz": 1.43, "highest_NQR_line_MHz": 0.301}, "Co": {"Vzz_1e21_V_per_m2": 0.94, "asymmetry": 0.92, "isotope": "59Co", "quadrupole_coupling_size_MHz": 9.51, "highest_NQR_line_MHz": 1.85}, "Ni1": {"Vzz_1e21_V_per_m2": -1.09, "asymmetry": 0.45, "isotope": "61Ni", "quadrupole_coupling_size_MHz": 4.27, "highest_NQR_line_MHz": 2.21}, "Ni2": {"Vzz_1e21_V_per_m2": -1.69, "asymmetry": 0.2, "isotope": "61Ni", "quadrupole_coupling_size_MHz": 6.63, "highest_NQR_line_MHz": 3.34}, "Ni3": {"Vzz_1e21_V_per_m2": 1.41, "asymmetry": 0.11, "isotope": "61Ni", "quadrupole_coupling_size_MHz": 5.52, "highest_NQR_line_MHz": 2.76}, "Ni4": {"Vzz_1e21_V_per_m2": 1.19, "asymmetry": 0.09, "isotope": "61Ni", "quadrupole_coupling_size_MHz": 4.65, "highest_NQR_line_MHz": 2.33}, "Ni5": {"Vzz_1e21_V_per_m2": 3.46, "asymmetry": 0.48, "isotope": "61Ni", "quadrupole_coupling_size_MHz": 13.6, "highest_NQR_line_MHz": 7.04}, "Ni6": {"Vzz_1e21_V_per_m2": 0.53, "asymmetry": 0.46, "isotope": "61Ni", "quadrupole_coupling_size_MHz": 2.06, "highest_NQR_line_MHz": 1.07}, "Ni7": {"Vzz_1e21_V_per_m2": -1.15, "asymmetry": 0.39, "isotope": "61Ni", "quadrupole_coupling_size_MHz": 4.51, "highest_NQR_line_MHz": 2.31}}}, "structure": {"cell": {"a": 8.087, "b": 4.925, "c": 8.562}, "sites": [["V", "2a", 0, 0, 0], ["Co", "2a", 0, 0, 0.5009], ["Ni", "2b", 0.5, 0, 0.1692], ["Ni", "2b", 0.5, 0, 0.669], ["Ni", "4c", 0.2485, 0, 0.3365], ["Ni", "4c", 0.2498, 0, 0.8358], ["Ni", "4d", 0, 0.249, 0.7503], ["Ni", "4e", 0.5, 0.2496, 0.9189], ["Ni", "8f", 0.2493, 0.249, 0.5856]], "relaxed_in": "r²SCAN", "starting_structure": "a calculated one from the Alexandria database"}, "ground_state": {"method": "r²SCAN", "program": "our DFT code", "energy_above_hull_meV_per_atom": 55, "magnetic_order": "ferrimagnetic"}, "notes_on_the_results": {"notes": ["By Löwdin's projections, V's d orbitals hold 3.97 electrons, and dxy + dx²−y² − (dxz + dyz)/2 − dz² is −0.02, with z along the axis of Vzz. These counts move charge from anions to cations, so they compare only between sites with like neighbours, and to about 0.03 electron. A positive imbalance makes Vzz more positive, but uneven p orbitals, which aren't counted, often outweigh it.", "The gradient at Ni1, Ni2, Ni3, Ni4, Ni5, Ni6 and Ni7 is less sure than the known error says. In our repeats of gradients over 0.3 × 10²¹ V/m² that passed our other checks, our DFT code's and VASP's sizes differed by over a quarter at 17 of 48 sites of Ni and 12 of 44 of Ir, against 4% of all others.", "At Co, Ni1, Ni2, Ni3, Ni4, Ni5, Ni6 and Ni7, a coarser mesh of k-points may change the gradient by up to a quarter, or by 0.04 × 10²¹ V/m² where it is small.", "Where the asymmetry is near 1, Vzz's sign and axis say little."]}, "run_times": {"this_property": ["Our DFT code, r²SCAN single point with electric field gradients, 2 runs (16 atoms, spin-polarised): 3.7 min (480 k-points) and 6.4 min (1,080 k-points) on 16 vCPUs (Intel Xeon).", "Our DFT code, r²SCAN single point (16 atoms, 1,296 k-points, spin-polarised): 7.3 min on 16 vCPUs (Intel Xeon).", "Together these used 4.6 vCPU-hours."]}}